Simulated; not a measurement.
{"formula": "Ga2Se2S", "space_group": "Cc", "property": "relaxed structure and formation energy", "method": {"name": "r²SCAN", "program": "dft", "known_error": "On compounds other than oxides and halides in our tests, it missed measured formation enthalpies by 0.06 eV per atom and volumes by 1.6% on average. Its competing phases and elements may have used any of our builds. Put on one zero, their energies agreed within 0.13 meV per atom in nine of ten, but about one magnetic run in fifty ended in another state."}, "notes": ["A learned potential took the relaxation's first steps, and DFT finished it. No distortion of lower symmetry was looked for, except any that an order of spins or orbitals brings, so the crystal may be unstable against one.", "The hull is built from a list of measured and predicted phases of these elements, in the same method. Most of those were relaxed by a learned potential and then loosely by DFT, which in a few left the potential's cell as it was.", "A label such as Ga1 counts that element's sites, in the structure's order.", "The formation energy is relative to α-Ga, trigonal Se and orthorhombic S₈.", "The gap in r²SCAN is typically 20 to 30% too narrow, by our tests."], "structure": {"cell": {"a": 11.625, "b": 6.636, "c": 7.375, "beta": 120.89}, "sites": [["Ga", "4a", 0, 0.0615, 0], ["Ga", "4a", 0.1574, 0.3972, 0.4925], ["Se", "4a", 0.0217, 0.4161, 0.1071], ["Se", "4a", 0.3595, 0.3997, 0.1147], ["S", "4a", 0.1965, 0.0894, 0.6265]], "relaxed_in": "r²SCAN", "before_relaxation": {"source": "a calculated one from the Open Quantum Materials Database", "space_group": "Cc", "cell": {"a": 11.665, "b": 6.676, "c": 7.429, "beta": 120.95}, "sites": [["Ga", "4a", 0, 0.0627, 0], ["Ga", "4a", 0.157, 0.3963, 0.4938], ["Se", "4a", 0.0183, 0.4185, 0.1073], ["Se", "4a", 0.3587, 0.3955, 0.1132], ["S", "4a", 0.1983, 0.0873, 0.6281]]}}, "values": {"formation_energy_eV_per_atom": -0.737, "energy_above_hull_meV_per_atom": 4, "cohesive_energy_eV_per_atom": 3.47, "band_gap_eV": 2.04, "gap_is_direct": true, "least_direct_gap_eV": 2.04, "density_g_per_cm3": 4.48, "volume_Å3_per_atom": 24.41, "magnetic_order": "none", "dimensions_of_bonding": 3, "is_polar": true, "nearest_neighbours_Å": {"Ga–S": 2.21, "Ga–Se": 2.44}, "neighbours": {"Ga1": "1 S at 2.21 Å and 3 Se (1 at 2.44, 1 at 2.45 and 1 at 2.46 Å) [GaSSe₃ tetrahedron, angles 100 to 118°]", "Ga2": "1 S at 2.21 Å and 3 Se (1 at 2.44, 1 at 2.45 and 1 at 2.47 Å) [GaSSe₃ tetrahedron, angles 103 to 115°]", "Se1": "3 Ga (2 at 2.45 and 1 at 2.47 Å)", "Se2": "3 Ga (2 at 2.44 and 1 at 2.46 Å)", "S": "2 Ga at 2.21 Å (107° apart)"}, "shortest_distances_of_other_pairs_Å": {"Ga–Ga": 3.57}, "lowest_mixture_of_other_formulas": [{"formula": "Ga2Se3", "space_group": "Cc", "share_of_atoms": 0.5, "formation_energy_eV_per_atom": -0.704, "structure_is_from": "the Materials Project"}, {"formula": "Ga2SeS2", "space_group": "I4_1md", "share_of_atoms": 0.5, "formation_energy_eV_per_atom": -0.778, "structure_is_by_analogy": true}], "energy_above_that_mixture_meV_per_atom": 4}, "notes_on_the_results": {"notes": ["Through its 3 Se and 1 S, each Ga shares corners with 7 Ga (Ga–S/Se–Ga 101 to 110°).", "Another structure of this formula, one built by analogy with a form of Ga₂TeSe₂, in space group I4_1md, lies 32 meV per atom above the crystal.", "The relaxed crystal is itself among the listed phases, one from OQMD.", "No moments survive from a start with parallel spins.", "The band gap is direct, at Γ."]}, "run_times": {"relaxation_and_ground_state": ["The learned potential PET-MAD, first guess at the structure, which DFT may not use (10 atoms): 15 s on 4 vCPUs (Intel Xeon).", "r²SCAN single point, 2 runs (10 atoms): 20 s (36 k-points, spin-polarised) and 49 s (180 k-points) on 4 vCPUs.", "r²SCAN relaxation (10 atoms, 36 k-points, 5 steps): 19 s on 4 vCPUs (AMD EPYC).", "r²SCAN single point with band energies (10 atoms, 36 k-points, bands at 90 k-points): 13 s on 16 vCPUs (AMD EPYC).", "r²SCAN single point with band energies, 2 runs (10 atoms, 36 k-points): 18 s (bands at 6 k-points) and 18 s (bands at 17 k-points) on 4 vCPUs (AMD EPYC).", "Together these used 13 vCPU-minutes."]}}